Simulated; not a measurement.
{"formula": "CsCeGeS4", "space_group": "P2_1/m", "property": "relaxed structure and formation energy", "method": {"name": "r²SCAN+rVV10", "program": "dft", "known_error": "On compounds with a large volume per atom in our tests, it missed measured formation enthalpies by 0.06 eV per atom and volumes by 1.7% on average. Its competing phases and elements may have used any of our builds. Put on one zero, their energies agreed within 0.13 meV per atom in nine of ten, but about one magnetic run in fifty ended in another state."}, "notes": ["A learned potential took the relaxation's first steps, and DFT finished it. No distortion of lower symmetry was looked for, except any that an order of spins or orbitals brings, so the crystal may be unstable against one.", "The hull is built from a list of measured and predicted phases of these elements, in the same method. Most of those were relaxed by a learned potential and then loosely by DFT, which in a few left the potential's cell as it was.", "A label such as S1 counts that element's sites, in the structure's order.", "The formation energy is relative to bcc Cs, fcc Ce, diamond Ge and orthorhombic S₈.", "r²SCAN leaves the 4f electron of trivalent Ce at the Fermi level, which can make an insulator a metal. A partly filled 4f shell has several states in r²SCAN, and a calculation can end in one that is up to 0.1 eV per atom above the lowest.", "Its gap is called direct or indirect in the zone of the magnetic cell, which is twice as large as the crystal's primitive cell and folds its bands.", "r²SCAN+rVV10 can choose the wrong magnetic order, or give one to a crystal that really has none.", "The moment on Ce is the spin alone, without the orbital moment, which opposes the spin and is usually larger."], "caution": "Some of these results are doubtful; see the notes after them.", "values": {"formation_energy_eV_per_atom": -1.507, "energy_above_hull_meV_per_atom": 6, "cohesive_energy_eV_per_atom": 4.58, "band_gap_eV": 1.0, "gap_is_direct": true, "least_direct_gap_eV": 1.0, "density_g_per_cm3": 4.0, "volume_Å3_per_atom": 28.09, "magnetic_order": "antiferromagnetic", "kind_of_order_is_decided_in_this_method": true, "net_moment_μB_per_formula_unit": 0.0, "dimensions_of_bonding": 3, "is_polar": false, "nearest_neighbours_Å": {"Ge–S": 2.19, "Ce–S": 2.87, "Cs–S": 3.45}, "neighbours": {"Cs": "9 S (8 at 3.45 to 3.65 and 1 at 4.25 Å) and 3 Ge (1 at 3.96 and 2 at 4.27 Å) [2 more S at 4.81 Å]", "Ce": "8 S (6 at 2.87 to 2.95 and 2 at 3.54 Å) and 2 Ge at 3.46 and 3.47 Å [1 more S at 4.03 Å]", "Ge": "4 S (1 at 2.19, 2 at 2.21 and 1 at 2.22 Å) [GeS₄ tetrahedron, angles 103 to 114°]", "S1": "1 Ge at 2.19 Å, 1 Ce at 2.88 Å and 4 Cs (2 at 3.56, 1 at 3.60 and 1 at 4.25 Å)", "S2": "1 Ge at 2.22 Å, 3 Ce (1 at 2.87 and 2 at 3.54 Å) and 1 Cs at 3.45 Å", "S3": "1 Ge at 2.21 Å, 2 Ce at 2.94 and 2.95 Å and 2 Cs at 3.65 Å"}, "lowest_mixture_of_other_formulas": [{"formula": "Cs2Ge2S5", "space_group": "C2/c", "share_of_atoms": 0.429, "formation_energy_eV_per_atom": -0.951, "structure_is_from": "the Materials Project"}, {"formula": "Ce3S5", "space_group": "Pnma", "share_of_atoms": 0.381, "formation_energy_eV_per_atom": -2.321, "structure_is_by_analogy": true}, {"formula": "CsGeS2", "space_group": "Pnma", "share_of_atoms": 0.191, "formation_energy_eV_per_atom": -0.973, "structure_is_from": "Alexandria"}], "energy_above_that_mixture_meV_per_atom": -30}, "measured": ["Measured on CsCeGeS4 (orthorhombic): density 3.954 g/cm³ (single crystal, X-ray density).", "Measured on CsCeGeS4 (orthorhombic): density 3.954 g/cm³ (single crystal, calculated from X-ray cell)."], "structure": {"cell": {"a": 6.571, "b": 6.722, "c": 9.408, "beta": 108.88}, "sites": [["Cs", "2e", 0.2334, 0.25, 0.4375], ["Ce", "2e", 0.2646, 0.25, 0.9503], ["Ge", "2e", 0.7074, 0.25, 0.8261], ["S", "2e", 0.9038, 0.25, 0.6776], ["S", "2e", 0.9106, 0.25, 0.0657], ["S", "4f", 0.4861, 0.5067, 0.7923]], "relaxed_in": "r²SCAN+rVV10", "before_relaxation": {"source": "a calculated one from the Alexandria database", "space_group": "P2_1/m", "cell": {"a": 6.673, "b": 6.817, "c": 9.566, "beta": 107.92}, "sites": [["Cs", "2e", 0.2326, 0.25, 0.4367], ["Ce", "2e", 0.2693, 0.25, 0.9513], ["Ge", "2e", 0.7173, 0.25, 0.8329], ["S", "2e", 0.9153, 0.25, 0.6854], ["S", "2e", 0.9185, 0.25, 0.0668], ["S", "4f", 0.4951, 0.5044, 0.7997]]}}, "notes_on_the_results": {"notes": ["Through its 8 S, Ce shares edges with 4 Ce and 4 Ge, and corners with 2 Ce. Through its 4 S, Ge shares edges with 4 Ce. That count leaves out Cs.", "The crystal lies 6 meV per atom above another structure of this formula, one built by analogy with a form of CsSmGeS₄, in space group P2_12_12_1. That structure has a formation energy of −1.513 eV per atom and 28.4 Å³ per atom, and is listed with 28 atoms in its primitive cell. On its own mesh of k-points, that structure's gap is 1.0 eV in r²SCAN+rVV10 (a full calculation may find another magnetic order, and a gap that differs by about 1 eV).", "Beside the open 4f shell of trivalent Ce, the gap in r²SCAN+rVV10 usually opens at the 4f levels, and one of this size was typically a third of HSE06's in our tests."]}, "run_times": {"relaxation_and_ground_state": ["The learned potential PET-MAD, first guess at the structure, which DFT may not use (14 atoms): 15 s on 4 vCPUs (Intel Xeon).", "r²SCAN+rVV10 single point, 3 runs (14 atoms, spin-polarised): from 85 s (30 k-points, light settings) to 2.1 min (24 k-points) on 4 vCPUs (Intel Xeon), summing to 5.3 min.", "r²SCAN+rVV10 single point, 13 runs (spin-polarised): from 13 s (14 atoms, 36 k-points, light settings) to 91 s (14 atoms, 96 k-points) on 16 vCPUs, summing to 10 min.", "r²SCAN+rVV10 relaxation (14 atoms, 54 k-points, spin-polarised, 8 steps): 3.8 min on 16 vCPUs (Intel Xeon).", "r²SCAN+rVV10 single point (14 atoms, 30 k-points, light settings): 13 s on 4 vCPUs (Intel Xeon).", "r²SCAN+rVV10 single point, 3 runs (28 atoms, spin-polarised): from 20 s (15 k-points, light settings) to 1.9 min (48 k-points) on 16 vCPUs, summing to 2.9 min.", "r²SCAN+rVV10 single point with band energies, 2 runs (28 atoms, 48 k-points, spin-polarised): 3.3 min (bands at 29 k-points) and 3.6 min (bands at 78 k-points) on 16 vCPUs (Intel Xeon).", "Together these used 6.7 vCPU-hours."]}}